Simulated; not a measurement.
{"formula": "C10H16N4O2", "space_group": "P-1", "property": "relaxed structure and formation energy", "method": {"name": "r²SCAN+rVV10", "program": "dft", "known_error": "On molecular and organic crystals with hydrogen in our tests, none with a Hubbard U, it put 14 formation energies 0.1 eV per atom below their measured enthalpies, and made volumes 5% too small, on average. Its competing phases and elements may have used any of our builds. Put on one zero, their energies agreed within 0.13 meV per atom in nine of ten, but about one magnetic run in fifty ended in another state."}, "notes": ["The hull is built from a list of measured and predicted phases of these elements, in the same method. Most of those were relaxed by a learned potential and then loosely by DFT, which in a few left the potential's cell as it was.", "The formation energy leaves out zero-point energy, which matters with so much hydrogen.", "The cohesive energy is relative to free atoms, and not to free molecules.", "An organic compound can lie far above the hull and still keep, since its bonds change only over high barriers.", "The groups are judged by their atoms' distances, and leave out bonds to metals.", "A label such as C1 counts that element's sites, in the structure's order.", "The formation energy is relative to graphite, H₂ molecules, O₂ molecules and N₂ molecules.", "In a crystal of molecules, the gap in r²SCAN+rVV10 was typically 35 to 45% narrower than by G₀W₀ in our tests."], "values": {"formation_energy_eV_per_atom": -0.219, "energy_above_hull_meV_per_atom": 167, "cohesive_energy_eV_per_atom": 4.57, "band_gap_eV": 4.42, "gap_is_direct": false, "least_direct_gap_eV": 4.43, "density_g_per_cm3": 1.46, "volume_Å3_per_atom": 7.97, "magnetic_order": "none", "covalent_groups_of_non_metals_per_formula_unit": {"C10H16N4O2": 1}, "dimensions_of_bonding": 0, "is_polar": false, "nearest_neighbours_Å": {"C–H": 1.08, "C–N": 1.32, "C–O": 1.33}, "neighbours": {"C1 and C9": "3 H at 1.09 Å and 1 O at 1.43 Å", "C2 and C7": "2 H at 1.08 to 1.10 Å (108 to 109° apart), 1 N at 1.46 Å and 1 C at 1.52 to 1.53 Å (N–C–C 111°)", "C3 and C8": "2 N at 1.32 to 1.33 Å and 1 O at 1.33 to 1.34 Å", "C4, C6 and C10": "2 H at 1.09 to 1.10 Å (107 to 108° apart) and 2 C at 1.52 to 1.53 Å (C–C–C 109 to 112°)", "C5": "3 N (1 at 1.34 and 2 at 1.35 Å)", "H1, H2, H3, H4, H5, H6, H7, H8, H9, H10, H11, H12, H13, H14, H15 and H16": "1 C at 1.08 to 1.10 Å", "O1 and O2": "2 C at 1.33 to 1.43 Å (118° apart)", "N1, N3 and N4": "2 C at 1.32 to 1.35 Å (112 to 114° apart)", "N2": "3 C (1 at 1.34 and 2 at 1.46 Å)"}, "lowest_mixture_of_other_formulas": [{"formula": "NH3·H2O", "space_group": "Pbca", "share_of_atoms": 0.438, "formation_energy_eV_per_atom": -0.675}, {"formula": "C", "share_of_atoms": 0.312}, {"formula": "NH3", "space_group": "P2_13", "share_of_atoms": 0.25, "formation_energy_eV_per_atom": -0.365, "structure_is_from": "the Materials Project"}], "energy_above_that_mixture_meV_per_atom": 167}, "structure": {"cell": {"a": 7.247, "b": 8.578, "c": 8.578, "alpha": 93.16, "beta": 101.66, "gamma": 101.08}, "sites": [["C", "2i", 0.061, 0.3716, 0.1837], ["C", "2i", 0.0797, 0.1614, 0.696], ["C", "2i", 0.1718, 0.8209, 0.0005], ["C", "2i", 0.1629, 0.2128, 0.5533], ["C", "2i", 0.2479, 0.0746, 0.9437], ["C", "2i", 0.2659, 0.3877, 0.5854], ["C", "2i", 0.34, 0.3509, 0.8805], ["C", "2i", 0.3821, 0.9983, 0.1792], ["C", "2i", 0.4035, 0.8134, 0.6209], ["C", "2i", 0.4215, 0.4101, 0.7386], ["H", "2i", 0.013, 0.6394, 0.7175], ["H", "2i", 0.0269, 0.7677, 0.2869], ["H", "2i", 0.008, 0.0365, 0.6796], ["H", "2i", 0.0453, 0.193, 0.4476], ["H", "2i", 0.1305, 0.4952, 0.1803], ["H", "2i", 0.1654, 0.2944, 0.1958], ["H", "2i", 0.1605, 0.4615, 0.598], ["H", "2i", 0.2459, 0.428, 0.9129], ["H", "2i", 0.2641, 0.1381, 0.5324], ["H", "2i", 0.3288, 0.4279, 0.485], ["H", "2i", 0.3075, 0.7712, 0.6994], ["H", "2i", 0.3237, 0.8189, 0.5001], ["H", "2i", 0.4555, 0.3523, 0.9836], ["H", "2i", 0.4921, 0.5357, 0.7695], ["H", "2i", 0.4685, 0.6567, 0.278], ["H", "2i", 0.4951, 0.2652, 0.3814], ["O", "2i", 0.0754, 0.6696, 0.966], ["O", "2i", 0.4952, 0.0263, 0.3256], ["N", "2i", 0.1428, 0.9253, 0.8952], ["N", "2i", 0.2286, 0.1878, 0.8427], ["N", "2i", 0.2892, 0.8467, 0.1444], ["N", "2i", 0.3712, 0.1168, 0.0877]], "relaxed_in": "r²SCAN+rVV10", "before_relaxation": {"source": "a measured one from the Crystallography Open Database", "space_group": "P-1", "cell": {"a": 7.346, "b": 8.716, "c": 8.88, "alpha": 91.82, "beta": 102.86, "gamma": 100.6}, "sites": [["C", "2i", 0.0549, 0.3666, 0.1798], ["C", "2i", 0.0852, 0.1556, 0.6938], ["C", "2i", 0.1686, 0.8223, 0.0012], ["C", "2i", 0.171, 0.2137, 0.5602], ["C", "2i", 0.2461, 0.0707, 0.9419], ["C", "2i", 0.2675, 0.3862, 0.5935], ["C", "2i", 0.3334, 0.3443, 0.8797], ["C", "2i", 0.3708, 0.9954, 0.176], ["C", "2i", 0.4157, 0.8214, 0.6309], ["C", "2i", 0.4176, 0.4066, 0.7463], ["H", "2i", 0.0155, 0.6477, 0.7384], ["H", "2i", 0.0186, 0.7889, 0.2981], ["H", "2i", 0.03, 0.0424, 0.6731], ["H", "2i", 0.0695, 0.2005, 0.4637], ["H", "2i", 0.1202, 0.4761, 0.1857], ["H", "2i", 0.1491, 0.2987, 0.1935], ["H", "2i", 0.1714, 0.4507, 0.6004], ["H", "2i", 0.2456, 0.4108, 0.9025], ["H", "2i", 0.2655, 0.1507, 0.5449], ["H", "2i", 0.3284, 0.4214, 0.5084], ["H", "2i", 0.3286, 0.7909, 0.6987], ["H", "2i", 0.3423, 0.8178, 0.5238], ["H", "2i", 0.4368, 0.349, 0.9737], ["H", "2i", 0.4751, 0.5191, 0.7709], ["H", "2i", 0.4801, 0.6495, 0.2651], ["H", "2i", 0.496, 0.2511, 0.3624], ["O", "2i", 0.0752, 0.6734, 0.9687], ["O", "2i", 0.4789, 0.0228, 0.3213], ["N", "2i", 0.1424, 0.9245, 0.8951], ["N", "2i", 0.2295, 0.1819, 0.8405], ["N", "2i", 0.2791, 0.8469, 0.1446], ["N", "2i", 0.3649, 0.1123, 0.0839]]}}, "measured": ["Measured at 100 K: a = 7.346 Å, b = 8.716 Å, c = 8.880 Å, α = 91.82°, β = 102.86° and γ = 100.60° (Almalioti et al., Dalton transactions, 2013; COD 7023490). The relaxed volume is 6.1% smaller. In the measured cell, the relaxed fractional coordinates put every atom but H within 0.13 Å of its measured place, and every H within 0.24 Å. A measured place of H is often rough, above all where it was found with X-rays, which hardly see H and put it too near the atom that it is bonded to."], "notes_on_the_results": {"notes": ["DFT reaches this structure both by itself and after a learned potential has taken the relaxation's first steps. No distortion of lower symmetry was looked for, except any that an order of spins or orbitals brings, so the crystal may be unstable against one.", "Its volume ends 6% smaller than in the measured structure from which it began. The calculation leaves out thermal and zero-point expansion.", "The strongest bonds, judged by their lengths, form separate C₁₀H₁₆O₂N₄ groups, and the shortest contact between those is H–H at 2.11 Å. Between atoms other than H it is O–O at 3.04 Å.", "Another structure of this formula, a measured one (COD 2234419) in space group P-1 too, made of separate C₅H₈ON₂ molecules, lies 13 meV per atom below the crystal. That structure has a formation energy of −0.232 eV per atom and 8.6 Å³ per atom, and is listed with 32 atoms in its primitive cell. On its own mesh of k-points, that structure's gap is 5.2 eV in r²SCAN+rVV10.", "No moments survive from a start with parallel spins.", "The band gap is indirect, from the zone-boundary point k = (0.5, −0.5, 0) to the zone-boundary point k = (0, 0.5, −0.5). The least direct gap lies at the zone-boundary point k = (0.5, −0.5, 0). Here k is in the reciprocal axes of the conventional cell."]}, "run_times": {"relaxation_and_ground_state": ["The learned potential PET-MAD, first guess at the structure, which DFT may not use (64 atoms): 26 s on 4 vCPUs (Intel Xeon).", "r²SCAN+rVV10 single point, 2 runs (64 atoms, 18 k-points, spin-polarised): 7 to 21 s each on 16 vCPUs.", "r²SCAN+rVV10 relaxation, 5 runs (64 atoms): from 6 s (24 k-points, 2 steps) to 50 s (18 k-points, 13 steps) on 16 vCPUs, summing to 2.2 min.", "r²SCAN+rVV10 single point with band energies, 2 runs (64 atoms, 24 k-points): 18 s (bands at 30 k-points) and 32 s (bands at 87 k-points) on 16 vCPUs (Intel Xeon).", "Together these used 58 vCPU-minutes."]}}